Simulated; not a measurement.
{"formula": "K4Nb2S11", "space_group": "Pca2_1", "property": "relaxed structure and ground state", "method": {"name": "PBEsol", "program": "VASP 6.6.1", "in_general": "The crystal is relaxed with density functional theory in VASP, a plane-wave PAW code, using PBEsol, a GGA functional, with spin. DFT starts from a learned potential's guess (PET-MAD or PET-OMat) where that lies near the starting structure, and from the starting structure too where the guess goes far. A few collinear magnetic orders are tried wherever a moment survives, and the relaxation keeps the starting symmetry unless such an order lowers it. All this is at 0 K, for perfectly ordered crystals, without zero-point energy, spin–orbit coupling, a Hubbard U or long-range dispersion forces. VASP gives the energies, forces and stresses, and our own optimiser moves the atoms and the cell, with the stress corrected for the finite cutoff."}, "values": {"volume_Å3_per_atom": 25.51, "density_g_per_cm3": 2.66, "formation_energy_eV_per_atom": -0.936, "band_gap_eV": 1.36, "least_direct_gap_eV": 1.36, "magnetic_order": "none"}, "structure": {"cell": {"a": 13.142, "b": 7.421, "c": 17.79}, "sites": [["K", "4a", 0.0359, 0.2109, 0], ["K", "4a", 0.0857, 0.1827, 0.2994], ["K", "4a", 0.212, 0.7974, 0.1518], ["K", "4a", 0.2238, 0.6547, 0.8981], ["Nb", "4a", 0.0609, 0.2581, 0.7455], ["Nb", "4a", 0.1221, 0.2007, 0.5593], ["S", "4a", 0.0202, 0.4651, 0.6415], ["S", "4a", 0.019, 0.0231, 0.6508], ["S", "4a", 0.045, 0.7548, 1.0056], ["S", "4a", 0.0663, 0.401, 0.4535], ["S", "4a", 0.0849, 0.7468, 0.3106], ["S", "4a", 0.1005, 0.5787, 0.7304], ["S", "4a", 0.1608, 0.0111, 0.7977], ["S", "4a", 0.1819, 0.2527, 0.8539], ["S", "4a", 0.1901, 0.9704, 0.4953], ["S", "4a", 0.2344, 0.4059, 0.0782], ["S", "4a", 0.2421, 0.2255, 0.666]], "relaxed_in": "PBEsol", "starting_structure": "a measured one from the Crystallography Open Database", "before_relaxation": {"space_group": "Pca2_1", "cell": {"a": 13.107, "b": 7.471, "c": 17.966}, "sites": [["K", "4a", 0.0452, 0.2098, 0], ["K", "4a", 0.0868, 0.179, 0.2975], ["K", "4a", 0.2196, 0.805, 0.1467], ["K", "4a", 0.2297, 0.6535, 0.8939], ["Nb", "4a", 0.0589, 0.259, 0.7413], ["Nb", "4a", 0.1165, 0.2082, 0.5527], ["S", "4a", 0.0139, 0.4718, 0.6401], ["S", "4a", 0.019, 0.0261, 0.6455], ["S", "4a", 0.0513, 0.7569, 0.9962], ["S", "4a", 0.0571, 0.4064, 0.4484], ["S", "4a", 0.084, 0.744, 0.3036], ["S", "4a", 0.0963, 0.5806, 0.7279], ["S", "4a", 0.1587, 0.0143, 0.7973], ["S", "4a", 0.179, 0.2597, 0.8488], ["S", "4a", 0.1853, 0.9848, 0.4884], ["S", "4a", 0.2408, 0.4174, 0.0695], ["S", "4a", 0.2427, 0.2385, 0.656]]}}, "measured": ["Measured at 293 K: a = 13.107 Å, b = 7.471 Å and c = 17.966 Å (European Journal of Solid State and Inorganic Chemistry 33, 527, 1996; COD 4030817). The relaxed volume is 1.4% smaller. In the measured cell, the relaxed fractional coordinates put every atom within 0.16 Å of its measured place."], "notes_on_the_results": {"notes": ["Relaxed K₄Nb₂S₁₁: space group Pca2_1, 68 atoms in the primitive cell, 25.51 Å³ per atom, 2.66 g/cm³", "Neighbours: K1 has 8 S at 3.25 to 3.74 Å [2 more S at 4.02 to 4.04 Å]. K2 has 8 S at 3.19 to 3.57 Å [3 more S at 4.06 to 4.08 Å]. K3 has 10 S at 3.20 to 3.91 Å [2 more S at 4.29 to 4.30 Å]. K4 has 8 S at 3.04 to 3.70 Å [1 more S at 3.96 Å]. Nb1 and Nb2 have 7 S at 2.24 to 2.79 Å [distorted NbS₇ pentagonal bipyramid]. S1 and S11 have 1 S at 2.08 Å, 2 Nb (1 at 2.46 to 2.47 and 1 at 2.78 to 2.79 Å) and 2 K at 3.24 to 3.62 Å. S2 has 2 Nb at 2.49 Å (87° apart) and 4 K (3 at 3.28 to 3.35 and 1 at 3.91 Å). S3, S4, S6 and S8 have 1 S at 2.07 to 2.08 Å, 1 Nb at 2.42 to 2.51 Å (S–S–Nb 63 to 67°) and 3 K at 3.12 to 3.48 Å. S5 has 1 Nb at 2.24 Å and 4 K (3 at 3.04 to 3.30 and 1 at 3.74 Å). S7 has 1 S at 2.07 Å, 1 Nb at 2.44 Å (S–S–Nb 67°) and 4 K at 3.30 to 3.57 Å. S9 has 1 Nb at 2.24 Å and 3 K (1 at 3.12, 1 at 3.26 and 1 at 3.32 Å). S10 has 1 S at 2.08 Å, 1 Nb at 2.45 Å (S–S–Nb 66°) and 3 K (1 at 3.20, 1 at 3.29 and 1 at 3.70 Å). The shortest Nb–Nb distance is 3.43 Å and K–Nb 3.84 Å.", "Formation energy: −0.936 eV per atom, from bcc K (space group Im-3m), bcc Nb (space group Im-3m) and orthorhombic S₈ (space group Fddd).", "Magnetism: no moments survive from a start with parallel spins.", "Band gap (PBEsol): 1.36 eV, direct, at the zone-boundary point k = (0, 0.5, 0). The conduction bands are as low at a point near k = (0.33, 0.5, 0), to within 0.01 eV. Here k is in the reciprocal axes of the conventional cell."]}, "run_times": {"this_calculation": ["The learned potential PET-MAD, first guess at the structure, which DFT may not use (68 atoms): 13 s on 4 vCPUs (Intel Xeon).", "VASP, PBEsol single point, 2 runs (68 atoms): 12 min (4 k-points, spin-polarised, light settings) and 16 min (16 k-points) on 32 vCPUs.", "The learned potential PET-OMat, finite-difference Hessian to precondition DFT's relaxation (68 atoms): 17 s on 4 vCPUs (Intel Xeon).", "VASP, PBEsol relaxation (68 atoms, 4 k-points, 5 steps): 32 min on 32 vCPUs (Intel Xeon).", "VASP, PBEsol single point with band energies (68 atoms, 6 k-points, bands at 53 k-points): 56 min on 32 vCPUs (Intel Xeon).", "Together these used 62 vCPU-hours."]}}